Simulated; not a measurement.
{"property": "XPS core-level shifts at a defect", "host": "zinc-blende GaP", "formula": "GaP", "space_group": "F-43m", "defect": "Se on a site of P", "symbol": "Se_P(+1)", "charge": 1, "series": ["Core-level shifts of the host's atoms around a guest on a site of P in zinc-blende GaP"], "method": "Every value is calculated by DFT, and not measured, in the plane-wave PAW program VASP 6.6.1. The cell has 216 sites, on a lattice from r²SCAN in our DFT code, with one mean-value k-point, a cutoff of 410 eV, a finer grid for the density than usual and the PAW files Ga_GW, P_GW and Se_GW. The Ga that gets a hole has Ga_d_GW instead, whose d shell is in the valence, both with the hole and without, but not in the relaxation or the table of atoms. The start is the lowest state of this charge in an earlier search of many sites, shapes and spins, in r²SCAN and HSE06. Its relaxation is in the meta-GGA r²SCAN, as a closed shell. That state's bonds, charges and core levels are used to choose at most three atoms, within 5.5 Å of the defect. On that structure, r²SCAN, the screened hybrid HSE06 and the GGA PBEsol give each one's binding energy as the difference of two total energies (ΔSCF), without and with a whole core hole. Its electron leaves the cell, the valence electrons relax, and the atoms and the other core electrons are held. The hole has no spin, and there is no spin–orbit coupling. Such an energy holds a constant of the PAW file, so only its shift is given, from a reference in the same supercell. Our own code aligns each cell with the perfect one by its far atoms' core levels, and takes out the potential of a charged defect's images, as Kumagai and Oba's point charges (Phys. Rev. B 89, 195205) in the crystal's calculated static permittivity. Bader charges are from critic2, with the smooth valence density summed in the whole density's basins, so they can differ from all-electron ones. The warm-ups start from neutral atoms' density, which in a charged cell draws a harmless warning from VASP's mixer (BRMIX).", "definitions": "A positive shift is to a higher binding energy. It's that between two peaks of one sample, with one Fermi level, in the limit of few defects. A defect that moves the Fermi level also moves all the peaks together, which isn't counted. A charged defect's own potential is counted, with no screening by free carriers or by a nearby defect of the other sign. The initial-state part is from the Kohn–Sham core level in the ground state, and the screening part is the rest, which is negative where the electrons screen the hole better than at the reference. The final state is the one that an SCF with a closed shell reached, and there are no satellites, widths or intensities. Few atoms lie beside a dilute defect, so a shift doesn't show that its peak could be seen. A small v is a vacancy.", "lab_check": "This method missed its lab check, whose mark was a mean miss of 25%. On 36 shifts of a host's atom with one or two known bonds changed, r²SCAN's mean miss was 0.63 eV, or 56% of the measured shifts' mean size (59% in HSE06 and 52% in PBEsol). Of the 34 that were measured at 0.3 eV or more, it gave 33 the right sign and 1 almost no shift, but it gave the smaller shift of Si–H in silicon the wrong sign. All are lines of O, C, Si, Ge or As, so no metal's line was checked, and none was measured at a lone defect in a bulk crystal. They are of the same bond at a surface, at an interface or in a film, where its strain, screening and charge differ. Our shift was too large in 13 of the 14 where our defect was charged (mostly O–H), and too small in 15 of the 22 where it was neutral. On 6 shifts between two forms of a guest, mostly in heavily doped or implanted samples, r²SCAN's mean miss was 2.55 eV (89%), with every sign right. Most of that miss is from two shifts in SiO₂ between forms of opposite charge, which it made about 2.5 times too large.", "known_error": "In our tests in r²SCAN, a cell about twice as large moved 35 shifts at 16 charged defects by a mean 0.02 eV (1.5% of their mean size) and at most 0.08, and 12 shifts at 6 neutral ones by a mean 0.04 eV (6%) and at most 0.15, at a deep defect in silicon. A cutoff of 600 eV with harder PAW files for the light elements moved 20 shifts by a mean 0.01 eV (0.7%). Like atoms' core levels in the perfect cells differ by up to 0.04 eV, and mostly by under 0.01, so a shift of under 0.1 eV means little. Searching 61 defects again, with three times the random moves, found a lower state at 7 of their 183 stable charges (4%).", "notes": ["Se's own line isn't given, as this defect is the reference for Se's other forms in this crystal.", "With one k-point, atoms that should be alike beside a deep defect in silicon can differ in their places and shifts, and the most shifted of them is the one given. This host has shown the same error.", "In our tests on a few gas molecules, the frozen core of this PAW file for P made P 2p shifts about 8% larger than all-electron ΔSCF's in PySCF."], "lines": [{"line": "Ga 2p", "atom": "Ga5", "which": "the Ga whose bonds the defect changes most, or one of several such, which is on or near a site of its own, 2.5 Å from the nearest part of the defect", "neighbours_in_r²SCAN": "3 P at 2.34 Å and 1 Se at 2.52 Å", "Bader_charge_in_r²SCAN_e": 0.82, "against": "the line of Ga in the perfect crystal", "shift_eV": {"r²SCAN": 0.62, "HSE06": 0.64, "PBEsol": 0.57}, "agreement_between_methods": "The three methods agree on the sign. They span 0.07 eV, or 11% of their mean size.", "parts_in_r²SCAN_eV": {"initial_state": 0.59, "screening": 0.03}, "alignment_and_images_included_in_r²SCAN_eV": 0.21, "reference_sites_in_r²SCAN": [{"neighbours": "4 P at 2.36 Å", "Bader_charge_e": 0.8}]}, {"line": "P 2p", "atom": "P12", "which": "of the P at and around the defect, the one with the largest initial-state shift, which is on or near a site of its own, 3.9 Å from the nearest part of the defect", "neighbours_in_r²SCAN": "4 Ga at 2.34 to 2.37 Å", "Bader_charge_in_r²SCAN_e": -0.79, "against": "the line of P in the perfect crystal", "shift_eV": {"r²SCAN": 0.34, "HSE06": 0.34, "PBEsol": 0.32}, "agreement_between_methods": "The three methods agree on the sign. They span 0.02 eV, or 6% of their mean size.", "parts_in_r²SCAN_eV": {"initial_state": 0.33, "screening": 0.01}, "alignment_and_images_included_in_r²SCAN_eV": 0.21, "reference_sites_in_r²SCAN": [{"neighbours": "4 Ga at 2.36 Å", "Bader_charge_e": -0.8}]}], "structure_in_r²SCAN": {"shape": "One Se lies on a 4-fold site of P, with 4 Ga at 2.52 Å.", "largest_force_eV_per_Å": 0.01, "triplet_above_the_closed_shell_at_this_structure_and_k_point_eV": 2.09, "primitive_cell_Å": ["2.7260 -2.7260 0.0000", "-2.7260 0.0000 -2.7260", "2.7260 2.7260 0.0000"], "supercell_matrix": [[-3, -6, -3], [-3, 0, 3], [-3, 0, -3]], "nearest_image_Å": 16.4}, "run_times": ["r²SCAN relaxation in VASP, with core levels and a triplet's single point (216 atoms): 955 s on 16 vCPUs (Intel Xeon).", "r²SCAN relaxation of the perfect cell in VASP, with core levels (216 atoms): 505 s on 16 vCPUs (AMD EPYC).", "r²SCAN single point in VASP, and its Bader charges in critic2, 2 runs (216 atoms): 823 to 901 s each on 16 vCPUs (AMD EPYC, Intel Xeon).", "r²SCAN single points without a core hole and with each, in VASP, from a semilocal warm-up, 4 runs (216 atoms): 818 to 1,273 s each on 16 vCPUs (AMD EPYC, Intel Xeon).", "HSE06 single point without a core hole, in VASP, from a semilocal warm-up, 4 runs (216 atoms): 1,800 to 2,163 s each on 16 vCPUs (AMD EPYC, Intel Xeon).", "HSE06 single point with a core hole, in VASP, from a semilocal warm-up, 4 runs (216 atoms): 1,448 to 2,636 s each on 16 vCPUs (AMD EPYC).", "PBEsol single points without a core hole and with each, in VASP, from a semilocal warm-up, 4 runs (216 atoms): 366 to 621 s each on 16 vCPUs (AMD EPYC, Intel Xeon).", "PBEsol single point without a core hole, in VASP, from a semilocal warm-up (216 atoms): 176 s on 16 vCPUs (Intel Xeon)."]}